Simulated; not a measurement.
{"formula": "Ti4BTe2", "space_group": "I4/m", "property": "relaxed structure and formation energy", "method": {"name": "r²SCAN", "program": "dft", "known_error": "On compounds other than oxides and halides in our tests, it missed measured formation enthalpies by 0.06 eV per atom and volumes by 1.6% on average. Its competing phases and elements may have used any of our builds. Put on one zero, their energies agreed within 0.13 meV per atom in nine of ten, but about one magnetic run in fifty ended in another state."}, "notes": ["A learned potential took the relaxation's first steps, and DFT finished it. No distortion of lower symmetry was looked for, except any that an order of spins or orbitals brings, so the crystal may be unstable against one.", "The values with spin–orbit coupling rest on a further run, with no atom moved and the spins started along c. All the others leave it out.", "The hull is built from a list of measured and predicted phases of these elements, in the same method. Most of those were relaxed by a learned potential and then loosely by DFT, which in a few left the potential's cell as it was.", "In our tests the cohesive energies of 22 transition metals missed by 0.4 eV per atom on average, and a compound carries its elements' errors in proportion.", "The states at the Fermi level are averaged over about 0.1 eV.", "A label such as Ti1 counts that element's sites, in the structure's order.", "Our list of phases has no other structure of this formula, so none was compared.", "r²SCAN can give a metal moments that are too large, or that the real one lacks, and can choose the wrong order."], "values": {"formation_energy_eV_per_atom": -0.71, "energy_above_hull_meV_per_atom": 51, "cohesive_energy_eV_per_atom": 4.92, "band_gap_eV": 0.0, "states_at_fermi_level_per_eV_per_atom": 0.31, "unenhanced_sommerfeld_coefficient_mJ_per_K2_per_mol_of_atoms": 0.72, "density_g_per_cm3": 6.1, "volume_Å3_per_atom": 17.78, "magnetic_order": "antiferromagnetic", "kind_of_order_is_decided_in_this_method": true, "net_moment_μB_per_formula_unit": 0.0, "formation_energy_with_spin_orbit_eV_per_atom": -0.704, "band_gap_with_spin_orbit_eV": 0.0, "states_at_fermi_level_with_spin_orbit_per_eV_per_atom": 0.31, "dimensions_of_bonding": 3, "is_polar": false, "nearest_neighbours_Å": {"B–B": 1.84, "Ti–B": 2.32, "Ti–Te": 2.83}, "neighbours": {"Ti1": "2 B at 2.45 Å (74° apart), 7 Ti (6 at 2.77 to 2.87 and 1 at 3.43 Å) and 4 Te (1 at 2.85, 1 at 2.91 and 2 at 3.09 Å)", "Ti2": "2 B at 2.32 Å (47° apart), 4 Te (2 at 2.83 and 2 at 2.98 Å) and 7 Ti (6 at 2.86 to 3.02 and 1 at 3.43 Å)", "B": "1 B at 1.84 Å and 8 Ti (4 at 2.32 and 4 at 2.45 Å)", "Te": "8 Ti at 2.83 to 3.09 Å"}, "lowest_mixture_of_other_formulas": [{"formula": "Ti5Te4", "space_group": "I4/m", "share_of_atoms": 0.643, "formation_energy_eV_per_atom": -0.788, "structure_is_from": "the Materials Project"}, {"formula": "TiB", "space_group": "Pnma", "share_of_atoms": 0.286, "formation_energy_eV_per_atom": -0.893, "structure_is_from": "the Materials Project"}, {"formula": "Ti", "share_of_atoms": 0.071}], "energy_above_that_mixture_meV_per_atom": 51}, "structure": {"cell": {"a": 10.196, "c": 4.788}, "sites": [["Ti", "8h", 0.0717, 0.1781, 0], ["Ti", "8h", 0.3071, 0.419, 0], ["B", "4e", 0, 0, 0.3075], ["Te", "8h", 0.1454, 0.6451, 0]], "relaxed_in": "r²SCAN", "before_relaxation": {"source": "a guess, made by putting other elements into another crystal's structure, and relaxing or resizing it with learned potentials", "space_group": "I4/m", "cell": {"a": 10.125, "c": 4.755}, "sites": [["Ti", "8h", 0.0747, 0.1831, 0], ["Ti", "8h", 0.3056, 0.418, 0], ["B", "4e", 0, 0, 0.3074], ["Te", "8h", 0.144, 0.6431, 0]]}}, "notes_on_the_results": {"notes": ["Through its 4 Te, each Ti shares a face with 1 Ti, edges with 6 Ti, and corners with 13 Ti (Ti–Te–Ti 57 to 165°). That count leaves out B.", "The formation energy is relative to ω-Ti (lower in r²SCAN than its usual form), α-rhombohedral B and trigonal Te.", "The relaxed crystal is itself among the listed phases, one built by analogy with a form of Ti₄BBi₂."]}, "run_times": {"relaxation_and_ground_state": ["The learned potential PET-MAD, first guess at the structure, which DFT may not use (14 atoms): 11 s on 4 vCPUs (AMD EPYC).", "r²SCAN single point, 2 runs (14 atoms): 11 s (160 k-points, light settings) and 16 s (45 k-points, spin-polarised) on 4 vCPUs (AMD EPYC).", "r²SCAN single point, 45 runs (spin-polarised): from 10 s to 1.9 min (both of those: 14 atoms, 160 k-points, light settings) on 16 vCPUs (AMD EPYC), summing to 25 min.", "r²SCAN relaxation, 2 runs (spin-polarised): 18 s (14 atoms, 160 k-points, 5 steps) and 29 s (28 atoms, 80 k-points, 6 steps) on 16 vCPUs (AMD EPYC).", "r²SCAN single point with band energies (28 atoms, 192 k-points, bands at 90 k-points, spin-polarised): 70 s on 16 vCPUs (AMD EPYC).", "r²SCAN single point with density of states (28 atoms, 54 k-points, 432-point k-mesh for the density of states, spin-polarised): 38 s on 16 vCPUs (AMD EPYC).", "r²SCAN+SOC single point with density of states (28 atoms, 54 k-points, 432-point k-mesh for the density of states): 2.6 min on 16 vCPUs (AMD EPYC).", "Together these used 8.0 vCPU-hours."]}}